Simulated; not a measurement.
{"material": "Cd(0001) on CaWO₄(001) (scheelite structure)", "family": "metal films on oxides and halides", "design": {"metal": "Cd(0001)", "substrate": "CaWO4(001)"}, "interface": "Cd(0001) on CaWO₄(001) (scheelite structure)", "metal_structure": "hcp", "model": "A clean film on a clean face, at 0 K. It is strained to a common cell with at least six of its atoms to a layer, and never to a smaller one or a multiple of that, even where the two lattices match, so it usually meets the face at many different sites. The work of adhesion is the work to part them, or twice the metal's surface energy if that is less. The contact angle follows from it by the Young–Dupré equation.", "method": "r²SCAN+rVV10 with PAW at 450 eV, in the DFT code. The learned potential PET-MAD searched for the face's reconstruction and the film's placing, and DFT relaxed the lowest that it found, with the ceramic's lower half held and the film's outer layers rigid. There is no dipole correction. Each material's crystal and surface energy, and an insulator's band edges, were calculated once beforehand, and aren't among this design's timed runs.", "check_against_measurements": {"summary": "The work of adhesion was compared with published wetting, mostly read at second hand (Harding 1970, Ogino 1973, Li 1992, Gladkikh 2015, and others). Nearly all is of liquid drops, whose works were divided by 0.78, the median ratio of the liquids' measured tensions to the calculated surface energies. On 46 pairs, changes were 0.73 J/m² off, against 0.84 for predicting none, but changes of substrate alone were no better than predicting none, and Fe, Co and Ni on silica came out about 1 J/m² too low. So the least change is supported only for a change of metal. A single contact angle, fitted to all pairs, does better, at 0.60. Pairs that reacted in the laboratory were left out, though some are allowed here, such as Ti on MgO. The angle was not scored, and the height and the barrier are unchecked. Three pairs that were found later, on Y₂O₃ and BaTiO₃, were missed by 0.4 to 0.6 J/m², and leave those figures nearly as they are. Only 16 of the listed crystals were compared, so the rest are unchecked, as are films of Sb, Bi and compounds.", "properties": {"work of adhesion": {"bar": "missed, with an error in a change of 0.73 J/m² where at most 0.45 was allowed, and 73% of signs right where 80% were needed", "least_change_taken_as_resolved": "0.8 J/m²"}}, "failed": {"a work of adhesion's change between two substrates": "an error in a change of 0.68 J/m², against a bar of 0.45 and 0.60 for predicting no change"}}, "known_limit": "The work to part is the strained film's, while the metal's surface energy is the unstrained one. The contact angle, the cap on the work of adhesion and any interface energy therefore mix the two, and may be biased where the strain changes the film's area by over 5%, as it does in this cell. The size of that bias wasn't calculated.", "warnings": ["A barrier below about 1 eV may be no barrier at all, since r²SCAN's Fermi level stops near its own conduction edge, which lies up to 0.8 eV below HSE06's.", "There is no Hubbard U, and no spin unless the metal is a magnet, so electrons that pass to the oxide's cations are poorly described."], "work_of_adhesion_J_per_m2": 0.37, "work_to_part_J_per_m2": 0.37, "work_to_part_before_sides_relax_J_per_m2": 0.39, "work_to_part_by_PET_MAD_J_per_m2": 0.19, "given_back_as_sides_relax_J_per_m2": {"film": 0.01, "ceramic": 0.01}, "contact_angle_degrees": 101, "metal_surface_energy_J_per_m2": 0.46, "ceramic_surface_energy_mean_of_both_faces_J_per_m2": 0.75, "first_layer_above_highest_ceramic_atom_angstrom": 2.77, "first_layer_to_nearest_ceramic_atom": {"Cd–O": {"least_angstrom": 2.68, "mean_angstrom": 3.18, "film_atoms": 10, "film_atoms_near_the_least": 4, "near_means_within_angstrom": 0.35}, "Cd–Ca": {"least_angstrom": 3.98, "mean_angstrom": 4.23, "film_atoms": 10, "film_atoms_near_the_least": 6, "near_means_within_angstrom": 0.35}, "Cd–W": {"least_angstrom": 3.97, "mean_angstrom": 4.32, "film_atoms": 10, "film_atoms_near_the_least": 6, "near_means_within_angstrom": 0.35}}, "in_the_top_angstrom_of_a_cell_of_the_bare_face": "2 O", "area_angstrom2": 81.6, "film_principal_strains": [0.0543, 0.0145], "angle_as_laid_between_film_shortest_in_plane_bond_and_face_shortest_repeat_degrees": 0.0, "k_mesh": [5, 2, 1], "electron_barrier_with_HSE06_edges_eV": 0.87, "ceramic_HSE06_gap_on_its_mesh_eV": 5.69, "barrier_range_over_the_middle_atoms_eV": 0.2, "barrier_definition": "The bulk's HSE06 conduction edge, lined up on the electrostatic potential at the slab's middle atoms, less the slab's r²SCAN+rVV10 Fermi level. The range is the span of those atoms' line-ups. That span is between single sites of a thin, relaxed slab, and isn't the mean's error. In 173 test designs the innermost atoms alone moved the mean by at most about 0.25 eV.", "bulk_HSE06_and_r2SCAN_edges_seconds_on_16_CPUs": 57, "crystals": ["CaWO₄ is indexed in I41/a, with a = 5.217 Å, c = 11.261 Å, as DFT relaxed it. It started from the Crystallography Open Database's entry 9009627, which PET-MAD relaxed first."], "structure_relaxed_by_PET_MAD": {"cell_angstrom": [[5.217, 0.0, 0.0], [0.0, 15.65, 0.0], [0.0, 0.0, 32.519]], "elements": ["O", "O", "O", "O", "O", "O", "Ca", "Ca", "Ca", "W", "W", "W", "O", "O", "O", "O", "O", "O", "O", "O", "O", "O", "O", "O", "Ca", "Ca", "Ca", "W", "W", "W", "O", "O", "O", "O", "O", "O", "O", "O", "O", "O", "O", "O", "Ca", "Ca", "Ca", "W", "W", "W", "O", "O", "O", "O", "O", "O", "O", "O", "O", "O", "O", "O", "Ca", "Ca", "Ca", "W", "W", "W", "O", "O", "O", "O", "O", "O", "Cd", "Cd", "Cd", "Cd", "Cd", "Cd", "Cd", "Cd", "Cd", "Cd", "Cd", "Cd", "Cd", "Cd", "Cd", "Cd", "Cd", "Cd", "Cd", "Cd", "Cd", "Cd", "Cd", "Cd", "Cd", "Cd", "Cd", "Cd", "Cd", "Cd", "Cd", "Cd", "Cd", "Cd", "Cd", "Cd", "Cd", "Cd", "Cd", "Cd"], "positions_angstrom": [[4.069, 0.885, 5.5], [4.069, 6.101, 5.5], [4.069, 11.318, 5.5], [1.153, 4.341, 5.501], [1.153, 9.557, 5.501], [1.153, 14.774, 5.501], [2.61, 2.612, 6.505], [2.61, 7.829, 6.505], [2.61, 13.045, 6.505], [0.002, 0.004, 6.503], [0.002, 5.221, 6.503], [0.002, 10.437, 6.503], [4.304, 3.931, 7.402], [4.304, 9.147, 7.402], [4.304, 14.364, 7.402], [0.915, 1.295, 7.402], [0.915, 6.512, 7.402], [0.915, 11.728, 7.402], [3.473, 1.25, 8.287], [3.473, 6.466, 8.287], [3.473, 11.683, 8.287], [1.745, 3.975, 8.285], [1.745, 9.191, 8.285], [1.745, 14.408, 8.285], [0.001, 2.611, 9.237], [0.001, 7.827, 9.237], [0.001, 13.044, 9.237], [2.61, 0.003, 9.245], [2.61, 5.219, 9.245], [2.61, 10.436, 9.245], [3.867, 4.403, 10.221], [3.867, 9.62, 10.221], [3.867, 14.836, 10.221], [1.349, 0.814, 10.221], [1.349, 6.03, 10.221], [1.349, 11.247, 10.221], [1.344, 3.424, 11.174], [1.344, 8.634, 11.176], [1.347, 13.855, 11.153], [3.873, 1.799, 11.164], [3.875, 7.011, 11.184], [3.871, 12.225, 11.157], [0.006, -0.001, 12.072], [0.005, 5.215, 12.089], [-0.004, 10.435, 12.078], [2.614, 2.614, 12.119], [2.608, 7.824, 12.13], [2.608, 13.041, 12.106], [1.763, 1.373, 13.098], [1.765, 6.576, 13.112], [1.757, 11.794, 13.081], [3.462, 3.862, 13.096], [3.461, 9.066, 13.11], [3.468, 14.283, 13.078], [0.882, 3.917, 14.063], [0.879, 9.139, 14.031], [0.885, 14.357, 14.0], [4.352, 1.289, 14.015], [4.354, 6.512, 14.071], [4.342, 11.728, 14.024], [2.622, -0.022, 14.844], [2.622, 5.2, 14.871], [2.602, 10.462, 14.856], [0.02, 2.576, 14.916], [0.009, 7.839, 14.928], [0.003, 13.052, 14.887], [1.193, 1.704, 15.921], [1.205, 7.014, 15.947], [1.19, 12.216, 15.898], [4.045, 3.397, 15.938], [4.058, 8.708, 15.945], [4.045, 13.912, 15.894], [4.018, 5.813, 18.931], [6.631, 4.234, 18.943], [4.024, 8.937, 18.608], [6.637, 7.338, 18.643], [4.04, 12.039, 18.906], [6.647, 10.475, 18.894], [4.024, 15.188, 18.81], [6.651, 13.623, 18.837], [4.014, 18.34, 18.738], [6.626, 16.759, 18.657], [4.969, 7.388, 21.499], [7.557, 5.816, 21.6], [4.956, 10.469, 21.568], [7.581, 8.912, 21.528], [4.955, 13.638, 21.546], [7.562, 12.056, 21.578], [4.962, 16.754, 21.515], [7.561, 15.204, 21.567], [4.946, 4.223, 21.579], [7.568, 18.289, 21.529], [4.046, 5.797, 24.234], [6.654, 4.232, 24.234], [4.046, 8.927, 24.234], [6.654, 7.362, 24.234], [4.046, 12.057, 24.234], [6.654, 10.492, 24.234], [4.046, 15.187, 24.234], [6.654, 13.622, 24.234], [4.046, 18.317, 24.234], [6.654, 16.752, 24.234], [4.915, 7.362, 27.019], [7.524, 5.797, 27.019], [4.915, 10.492, 27.019], [7.524, 8.927, 27.019], [4.915, 13.622, 27.019], [7.524, 12.057, 27.019], [4.915, 16.752, 27.019], [7.524, 15.187, 27.019], [4.915, 4.232, 27.019], [7.524, 18.317, 27.019]]}, "structure_relaxed_by_DFT": {"cell_angstrom": [[5.217, 0.0, 0.0], [0.0, 15.65, 0.0], [0.0, 0.0, 32.519]], "elements": ["O", "O", "O", "O", "O", "O", "Ca", "Ca", "Ca", "W", "W", "W", "O", "O", "O", "O", "O", "O", "O", "O", "O", "O", "O", "O", "Ca", "Ca", "Ca", "W", "W", "W", "O", "O", "O", "O", "O", "O", "O", "O", "O", "O", "O", "O", "Ca", "Ca", "Ca", "W", "W", "W", "O", "O", "O", "O", "O", "O", "O", "O", "O", "O", "O", "O", "Ca", "Ca", "Ca", "W", "W", "W", "O", "O", "O", "O", "O", "O", "Cd", "Cd", "Cd", "Cd", "Cd", "Cd", "Cd", "Cd", "Cd", "Cd", "Cd", "Cd", "Cd", "Cd", "Cd", "Cd", "Cd", "Cd", "Cd", "Cd", "Cd", "Cd", "Cd", "Cd", "Cd", "Cd", "Cd", "Cd", "Cd", "Cd", "Cd", "Cd", "Cd", "Cd", "Cd", "Cd", "Cd", "Cd", "Cd", "Cd"], "positions_angstrom": [[4.069, 0.885, 5.5], [4.069, 6.101, 5.5], [4.069, 11.318, 5.5], [1.153, 4.341, 5.501], [1.153, 9.557, 5.501], [1.153, 14.774, 5.501], [2.61, 2.612, 6.505], [2.61, 7.829, 6.505], [2.61, 13.045, 6.505], [0.002, 0.004, 6.503], [0.002, 5.221, 6.503], [0.002, 10.437, 6.503], [4.304, 3.931, 7.402], [4.304, 9.147, 7.402], [4.304, 14.364, 7.402], [0.915, 1.295, 7.402], [0.915, 6.512, 7.402], [0.915, 11.728, 7.402], [3.473, 1.25, 8.287], [3.473, 6.466, 8.287], [3.473, 11.683, 8.287], [1.745, 3.975, 8.285], [1.745, 9.191, 8.285], [1.745, 14.408, 8.285], [0.001, 2.611, 9.237], [0.001, 7.827, 9.237], [0.001, 13.044, 9.237], [2.61, 0.003, 9.245], [2.61, 5.219, 9.245], [2.61, 10.436, 9.245], [3.867, 4.403, 10.221], [3.867, 9.62, 10.221], [3.867, 14.836, 10.221], [1.349, 0.814, 10.221], [1.349, 6.03, 10.221], [1.349, 11.247, 10.221], [1.373, 3.43, 11.126], [1.377, 8.639, 11.119], [1.378, 13.86, 11.093], [3.836, 1.79, 11.102], [3.84, 7.001, 11.129], [3.837, 12.216, 11.101], [0.006, -0.004, 12.057], [0.004, 5.214, 12.089], [-0.002, 10.432, 12.071], [2.614, 2.609, 12.111], [2.606, 7.822, 12.122], [2.606, 13.039, 12.095], [1.719, 1.375, 13.064], [1.73, 6.574, 13.077], [1.725, 11.792, 13.044], [3.498, 3.852, 13.063], [3.51, 9.051, 13.074], [3.513, 14.27, 13.04], [0.931, 3.892, 13.955], [0.943, 9.113, 13.891], [0.948, 14.326, 13.859], [4.296, 1.3, 13.871], [4.306, 6.518, 13.956], [4.298, 11.737, 13.91], [2.627, -0.029, 14.848], [2.624, 5.196, 14.902], [2.611, 10.453, 14.872], [0.02, 2.556, 14.786], [0.014, 7.839, 14.794], [0.012, 13.05, 14.759], [1.145, 1.654, 15.811], [1.172, 7.009, 15.839], [1.162, 12.209, 15.795], [4.078, 3.372, 15.834], [4.106, 8.731, 15.826], [4.102, 13.939, 15.782], [4.006, 5.816, 18.726], [6.611, 4.246, 18.737], [4.015, 8.934, 18.493], [6.627, 7.351, 18.512], [4.013, 12.045, 18.718], [6.628, 10.477, 18.67], [3.999, 15.204, 18.599], [6.619, 13.634, 18.674], [3.984, 18.35, 18.548], [6.599, 16.778, 18.454], [4.942, 7.379, 21.315], [7.527, 5.808, 21.369], [4.927, 10.475, 21.344], [7.552, 8.914, 21.329], [4.914, 13.644, 21.334], [7.522, 12.057, 21.346], [4.935, 16.752, 21.309], [7.532, 15.207, 21.348], [4.912, 4.222, 21.347], [7.537, 18.292, 21.313], [4.037, 5.796, 23.962], [6.645, 4.232, 23.962], [4.037, 8.926, 23.962], [6.645, 7.361, 23.962], [4.037, 12.056, 23.962], [6.645, 10.491, 23.962], [4.037, 15.186, 23.962], [6.645, 13.621, 23.962], [4.037, 18.316, 23.962], [6.645, 16.751, 23.962], [4.906, 7.361, 26.747], [7.515, 5.796, 26.747], [4.906, 10.491, 26.747], [7.515, 8.926, 26.747], [4.906, 13.621, 26.747], [7.515, 12.056, 26.747], [4.906, 16.751, 26.747], [7.515, 15.186, 26.747], [4.906, 4.232, 26.747], [7.515, 18.316, 26.747]]}, "run_times": ["search of a film's placings with PET-MAD (112 atoms): 109 s on 16 vCPUs (Intel Xeon).", "r²SCAN+rVV10 relaxation of a slab, 5 runs (40 to 112 atoms): 83 to 631 s each on 16 vCPUs (AMD EPYC, Intel Xeon).", "r²SCAN+rVV10 levels of a slab (112 atoms): 123 s on 16 vCPUs (AMD EPYC)."]}